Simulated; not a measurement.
{"formula": "C6H7IN2S", "space_group": "P-1", "property": "effective masses", "method": {"name": "r²SCAN+rVV10 without spin–orbit coupling or phonons, as the bare bands' conductivity masses, averaged over each edge's carriers at 300 K", "program": "The DFT code and BoltzTraP2 26.3.1", "known_error": "We have no test on crystals of molecules, whose masses depend strongly on the functional, and whose real carriers often hop as small polarons."}, "notes": ["A carrier's mass is the harmonic mean over directions.", "The distance to the next band is the least at one k-point, among the states within 0.1 eV of the edge.", "Spin–orbit coupling on its heavy atoms can change the masses markedly.", "Values are capped at 50 mₑ. A heavier mass is only rough, and the interpolation's noise can make it far too light.", "Coordinates of k are in the reciprocal axes of the conventional cell.", "The remaining notes are on the crystal's structure and ground state.", "With spin–orbit coupling a gap in r²SCAN+rVV10 is usually too narrow, so it needn't be nearer the real one than the gap without."], "caution": "The crystal's structure or ground state is in some doubt; see the notes after the results.", "values": {"electron_mass_mₑ": 2.9, "electron_masses_by_direction_mₑ": {"at 15° from the normal to the bc plane": 1.8, "at 4° from [011]": 2.8, "at 19° from [1−11]": 7.5}, "electron_density_of_states_mass_mₑ": 2.9, "effective_density_of_conduction_states_at_300_K_per_cm3": 1.2e+20, "conduction_bottom_at": "Γ", "distance_to_the_next_conduction_band_eV": 0.15, "hole_mass_mₑ": 1.5, "hole_masses_by_direction_mₑ": {"along a": 0.49, "at 14° from the normal to the ac plane": "over 50", "normal to the ab plane": "over 50"}, "hole_density_of_states_mass_mₑ": 5.2, "effective_density_of_valence_states_at_300_K_per_cm3": 3e+20, "valence_top_at": "zone-boundary point k = (0, 0.5, −0.5)", "distance_to_the_next_valence_band_eV": 0.02}, "structure": {"cell": {"a": 4.339, "b": 8.051, "c": 12.619, "alpha": 101.42, "beta": 95.97, "gamma": 105.86}, "sites": [["C", "2i", 0.0088, 0.3787, 0.3413], ["C", "2i", 0.0335, 0.5735, 0.8396], ["C", "2i", 0.0807, 0.5291, 0.7325], ["C", "2i", 0.1419, 0.2414, 0.3075], ["C", "2i", 0.1812, 0.201, 0.1983], ["C", "2i", 0.2537, 0.1468, 0.3859], ["H", "2i", 0.0263, 0.5898, 0.5743], ["H", "2i", 0.0977, 0.5083, 0.9018], ["H", "2i", 0.1383, 0.2639, 0.05], ["H", "2i", 0.1851, 0.4227, 0.7078], ["H", "2i", 0.1709, 0.9214, 0.2648], ["H", "2i", 0.2911, 0.1013, 0.1636], ["H", "2i", 0.3655, 0.9192, 0.3928], ["N", "2i", 0.0946, 0.2941, 0.1299], ["N", "2i", 0.2706, 0.9865, 0.3437], ["S", "2i", 0.3679, 0.2475, 0.5195], ["I", "2i", 0.4128, 0.208, 0.8919]], "relaxed_in": "r²SCAN+rVV10", "starting_structure": "a measured one from the Crystallography Open Database"}, "ground_state": {"method": "r²SCAN+rVV10", "program": "dft", "energy_above_hull_meV_per_atom": 190, "magnetic_order": "none"}, "notes_on_the_results": {"notes": ["Holes, whose edge lies at the zone-boundary point k = (0, 0.5, −0.5): 0.49 mₑ along a, 57 at 14° from the normal to the ac plane and 270 normal to the ab plane, with a harmonic mean of 1.46. Their density-of-states mass, with all bands and valleys, is 5.22 mₑ. At the edge's own wavevector, the next band lies 0.04 eV lower. Among the states within 0.1 eV of the edge, that vertical distance falls to about 0.02 eV.", "The remaining notes are on the crystal's structure and ground state.", "In our tests on crystals of molecules, so narrow a gap in r²SCAN+rVV10 was typically 25 to 40% narrower than HSE06's, which may itself be too narrow."]}, "run_times": {"this_property": ["r²SCAN+rVV10 single point with band energies, 5 runs (34 atoms, 30 k-points): from 12 s (bands at 76 k-points) to 30 s (bands at 320 k-points) on 16 vCPUs (AMD EPYC), summing to 1.7 min.", "BoltzTraP2, band interpolation and Boltzmann transport (34 atoms, 6 bands, 603 irreducible k-points): 6 s on 4 vCPUs (AMD EPYC).", "Together these used 27 vCPU-minutes."]}}